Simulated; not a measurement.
{"material": "Hf0.5Zr0.5O2 with Y on 12.5% of the cation sites and W on 6.25% of the cation sites, stress-free", "wanted": "its permittivity, stiffness and piezoelectric constants", "series": ["Hf0.5Zr0.5O2 with 4 X on cation sites and 2 W on cation sites, in a cell of 32 formula units, stress-free: the element X changes", "Hf0.5Zr0.5O2 with 2n Y on cation sites and n W on cation sites, in a cell of 32 formula units, stress-free: the number n changes", "Fluorite oxides with 4 Y on cation sites and 2 W on cation sites, in a cell of 32 formula units, stress-free: the host changes"], "method": "Plane-wave PAW DFT in our DFT code, at 0 K, in a neutral periodic cell of 32 formula units, Hf13Zr13Y4W2O64, with a smooth cutoff centred at 570 eV (510 in HSE06). Structures were searched with the learned potential PET-MAD, and relaxed on the forces of r²SCAN+rVV10. The cations are in one fixed quasi-random arrangement. The search for the tetragonal phase leans against forms in which Hf and Zr lose their eighth bond, so such a form can lie lower. The cell's edges are relaxed and its angles held, but for the monoclinic one. Values in r²SCAN, PBEsol, LDA and HSE06 are each relaxed again in that functional, on its own lattice. Gaps are between the last filled and the first empty level on four k-points that include Γ, after a search for lower electronic states. Optical permittivities and Born charges are by perturbation theory, on k-points that our DFT code refines. The ions' harmonic response, the stiffness and the Berry phases are by finite differences on the k-point (¼, ¼, ¼), and in HSE06 on those four points.", "definitions": "Permittivities are relative and at fixed strain, stiffnesses are at fixed field, and piezoelectric constants are the proper ones. All are those of one domain, with no part from moving walls, hopping defects or a change of phase. Axes 1, 2 and 3 are x, y and z, which lie along or near each cell's a, b and c. In the polar phase a is the long axis, and c points along the polarisation as counted from the fluorite structure. The tetragonal phase has a cell like the fluorite's, and its fourfold axis is that of its largest shift, which is usually a. d33f is along c, with the plane across it clamped. A mean is a third of the trace. The effective polar frequency is that at which one vibration with all the Born charges' strength would give the ions' part of the permittivity. The shifts are means along axis 3, for a field or a strain along it, and linearity is tested only there. Coordinations are Hoppe's effective ones.", "known_errors": ["Mean errors of r²SCAN+rVV10 against measurements at room temperature, with marks that were set beforehand: monoclinic and polar fluorites' static permittivity, 17% on 4 values (mark 25%); bulk yttria-stabilised zirconia's static permittivity, 21% on 4 values (mark 20%) and 44% on 1 change with doping, which misses; doped tetragonal and cubic films' static permittivity, 41% on 6 values (mark 25%), which misses; yttria-stabilised zirconia's optical permittivity, 9% on 1 value (mark 10%).", "For HfO2 and its alloys alone, the sizes were off by these amounts: static permittivity −31 to +145% (8 values).", "For ZrO2 and its alloys alone, the sizes were off by these amounts: static permittivity −11 to +27% (6 values); optical permittivity +9% (1 value).", "Laboratories differ by up to about half on these permittivities. Stiffnesses, piezoelectric constants, strained films and uncompensated vacancies weren't checked against measurements.", "Against denser k-meshes, in one or two doped cells, the semilocal permittivities, stiffnesses and e33 moved by 0.2% at most, and the shears' e by under 2%, but the one k-point splits tetragonal HfO2's two equal principal values by up to 6%.", "In 16 polar cells VASP, along our DFT code's patterns of shifts, differed on average by 2.9% in the ions' part of ε33, 3.7% in e33 and 0.6% in C33.", "In 3 doped hafnias, the standard deviation between two or three quasi-random arrangements was 0 to 2% in the monoclinic phase's mean static permittivity, 1 to 5% in the polar one's, 18 to 39% in the tetragonal one's and 7 to 43% in e33.", "In 5 doped zirconias, the standard deviation between two or three quasi-random arrangements was 0 to 1% in the monoclinic phase's mean static permittivity, 1 to 10% in the polar one's, 2 to 7% in the tetragonal one's and 3 to 32% in e33."], "doubts": ["Some of these results are doubtful; see the notes after them."], "phases": {"polar orthorhombic (Pca2₁)": {"mean_static_permittivity": {"r²SCAN+rVV10": 24.4, "r²SCAN": 25.4, "PBEsol": 25.8, "LDA": 24.2, "HSE06": 24.6}, "static_permittivity_11_22_33": {"r²SCAN+rVV10": [20.4, 27.0, 25.8], "r²SCAN": [20.8, 28.6, 26.9], "PBEsol": [21.8, 29.0, 26.7], "LDA": [20.7, 27.0, 25.0], "HSE06": [20.0, 27.7, 26.1]}, "mean_optical_permittivity": {"r²SCAN+rVV10": 4.9, "r²SCAN": 4.87, "PBEsol": 5.35, "LDA": 5.37, "HSE06": 4.53}, "e33_C_per_m2": {"r²SCAN+rVV10": -1.77, "r²SCAN": -1.68, "PBEsol": -1.65, "LDA": -1.82, "HSE06": -1.61}, "e31_C_per_m2": {"r²SCAN+rVV10": -2.04, "r²SCAN": -2.41, "PBEsol": -1.96, "LDA": -1.55, "HSE06": -2.49}, "e32_C_per_m2": {"r²SCAN+rVV10": -1.74, "r²SCAN": -1.73, "PBEsol": -1.66, "LDA": -1.61, "HSE06": -1.62}, "e15_C_per_m2": {"r²SCAN+rVV10": -0.3, "r²SCAN": -0.38, "PBEsol": -0.29, "LDA": -0.19, "HSE06": -0.42}, "e24_C_per_m2": {"r²SCAN+rVV10": 0.63, "r²SCAN": 0.55, "PBEsol": 0.67, "LDA": 0.74, "HSE06": 0.41}, "d33_pm_per_V": {"r²SCAN+rVV10": -3.1, "r²SCAN": -2.6, "PBEsol": -2.8, "LDA": -3.7, "HSE06": -2.4}, "d31_pm_per_V": {"r²SCAN+rVV10": -4.5, "r²SCAN": -7.0, "PBEsol": -4.5, "LDA": -2.2, "HSE06": -7.8}, "d32_pm_per_V": {"r²SCAN+rVV10": -2.3, "r²SCAN": -1.8, "PBEsol": -2.3, "LDA": -2.3, "HSE06": -1.3}, "d15_pm_per_V": {"r²SCAN+rVV10": -3.9, "r²SCAN": -5.7, "PBEsol": -4.0, "LDA": -2.3, "HSE06": -6.6}, "d24_pm_per_V": {"r²SCAN+rVV10": 7.6, "r²SCAN": 6.7, "PBEsol": 8.6, "LDA": 9.0, "HSE06": 4.8}, "d33f_pm_per_V": {"r²SCAN+rVV10": -5.07, "r²SCAN": -4.85, "PBEsol": -4.88, "LDA": -5.17, "HSE06": -4.52}, "C11_C22_C33_GPa": {"r²SCAN+rVV10": [324, 363, 359], "r²SCAN": [291, 359, 358], "PBEsol": [314, 350, 347], "LDA": [359, 372, 360], "HSE06": [282, 366, 367]}, "C23_C13_C12_GPa": {"r²SCAN+rVV10": [119, 97, 124], "r²SCAN": [118, 84, 111], "PBEsol": [118, 98, 123], "LDA": [128, 117, 146], "HSE06": [119, 78, 108]}, "C44_C55_C66_GPa": {"r²SCAN+rVV10": [84, 77, 112], "r²SCAN": [81, 67, 106], "PBEsol": [78, 72, 107], "LDA": [84, 83, 118], "HSE06": [83, 65, 104]}, "Hill_bulk_and_shear_moduli_GPa": {"r²SCAN+rVV10": [191, 100], "r²SCAN": [180, 95], "PBEsol": [187, 94], "LDA": [208, 102], "HSE06": [178, 95]}, "gap_eV": {"r²SCAN+rVV10": 2.78, "r²SCAN": 2.82, "PBEsol": 2.41, "LDA": 2.36, "HSE06": 3.99}, "lattice_constants_A": {"r²SCAN+rVV10": [5.284, 5.071, 5.093], "r²SCAN": [5.305, 5.084, 5.109], "PBEsol": [5.274, 5.064, 5.086], "LDA": [5.223, 5.026, 5.043], "HSE06": [5.299, 5.077, 5.102]}, "what_explains_them_in_r²SCAN+rVV10": {"volume_per_cation_site_A3": 34.12, "density_g_per_cm3": 7.99, "by_element": {"Y": {"coordination": 6.7, "bond_A": 2.264, "bader_charge_e": 2.25, "mean_born_charge_e": 4.05, "shift_against_O_pm_per_MV_per_cm": 1.04, "shift_against_O_pm_per_percent_of_strain": -1.84}, "Hf": {"coordination": 6.6, "bond_A": 2.13, "bader_charge_e": 2.73, "mean_born_charge_e": 5.27, "shift_against_O_pm_per_MV_per_cm": 0.85, "shift_against_O_pm_per_percent_of_strain": -1.17}, "Zr": {"coordination": 6.6, "bond_A": 2.141, "bader_charge_e": 2.68, "mean_born_charge_e": 5.33, "shift_against_O_pm_per_MV_per_cm": 0.89, "shift_against_O_pm_per_percent_of_strain": -1.14}, "W": {"coordination": 5.5, "bond_A": 1.93, "bader_charge_e": 3.12, "mean_born_charge_e": 6.57, "shift_against_O_pm_per_MV_per_cm": 0.7, "shift_against_O_pm_per_percent_of_strain": -1.29}, "O": {"coordination": 3.2, "bond_A": 2.122, "bader_charge_e": -1.34, "mean_born_charge_e": -2.61}}, "largest_shear_stress_that_the_held_shape_leaves_GPa": 0.6, "anions'_mean_polar_shift_A": 0.27, "effective_polar_frequency_per_cm": 294, "ions'_part_of_the_permittivity_33": {"linear": 21.0, "between fields of ±1 MV/cm": 21.0}, "with_the_ions_clamped": {"e33_C_per_m2": 0.61, "C33_GPa": 431}, "ions'_part_of_e33_C_per_m2": {"linear": -2.38, "between strains of ±0.5%": -2.38}}}, "tetragonal (P4₂/nmc)": {"mean_static_permittivity": {"r²SCAN+rVV10": 37.8, "r²SCAN": 38.3, "PBEsol": 40.9, "LDA": 31.7, "HSE06": 37.8}, "static_permittivity's_principal_values": {"r²SCAN+rVV10": [20.7, 40.4, 52.4], "r²SCAN": [21.0, 37.9, 56.0], "PBEsol": [22.5, 43.8, 56.3], "LDA": [24.5, 34.7, 36.1], "HSE06": [20.8, 36.2, 56.5]}, "mean_optical_permittivity": {"r²SCAN+rVV10": 4.87, "r²SCAN": 4.82, "PBEsol": 5.31, "LDA": 5.36, "HSE06": 4.5}, "Hill_bulk_and_shear_moduli_GPa": {"r²SCAN+rVV10": [125, 58]}, "gap_eV": {"r²SCAN+rVV10": 3.37, "r²SCAN": 3.42, "PBEsol": 3.01, "LDA": 3.01, "HSE06": 4.62}, "lattice_constants_A": {"r²SCAN+rVV10": [5.263, 5.127, 5.079], "r²SCAN": [5.307, 5.148, 5.084], "PBEsol": [5.25, 5.119, 5.073], "LDA": [5.165, 5.069, 5.04], "HSE06": [5.306, 5.142, 5.076]}, "share_of_Hf_and_Zr_with_eight_bonds_of_those_that_vacancies_allow": {"r²SCAN+rVV10": 0.5, "r²SCAN": 0.35, "PBEsol": 0.5, "LDA": 0.5, "HSE06": 0.31}, "what_explains_them_in_r²SCAN+rVV10": {"volume_per_cation_site_A3": 34.26, "density_g_per_cm3": 7.957, "by_element": {"Y": {"coordination": 7.4, "bond_A": 2.307, "bader_charge_e": 2.26, "mean_born_charge_e": 3.99, "shift_against_O_pm_per_MV_per_cm": 1.25}, "Hf": {"coordination": 6.2, "bond_A": 2.112, "bader_charge_e": 2.73, "mean_born_charge_e": 5.31, "shift_against_O_pm_per_MV_per_cm": 1.47}, "Zr": {"coordination": 6.7, "bond_A": 2.159, "bader_charge_e": 2.7, "mean_born_charge_e": 5.39, "shift_against_O_pm_per_MV_per_cm": 1.78}, "W": {"coordination": 5.4, "bond_A": 1.89, "bader_charge_e": 3.15, "mean_born_charge_e": 6.87, "shift_against_O_pm_per_MV_per_cm": 1.09}, "O": {"coordination": 3.1, "bond_A": 2.118, "bader_charge_e": -1.34, "mean_born_charge_e": -2.64}}, "largest_shear_stress_that_the_held_shape_leaves_GPa": 1.3, "anions'_mean_tetragonal_shift_along_a_b_c_A": [0.3, 0.04, 0.03], "effective_polar_frequency_per_cm": 227, "ions'_part_of_the_permittivity_33": {"linear": 38.3, "between fields of ±1 MV/cm": 38.7}}}, "monoclinic (P2₁/c)": {"mean_static_permittivity": {"r²SCAN+rVV10": 19.6, "r²SCAN": 20.2, "PBEsol": 20.6, "LDA": 19.4, "HSE06": 19.5}, "static_permittivity's_principal_values": {"r²SCAN+rVV10": [15.6, 20.7, 22.4], "r²SCAN": [16.0, 21.2, 23.2], "PBEsol": [16.5, 21.5, 23.7], "LDA": [15.6, 20.3, 22.3], "HSE06": [15.7, 20.4, 22.5]}, "mean_optical_permittivity": {"r²SCAN+rVV10": 4.79, "r²SCAN": 4.74, "PBEsol": 5.2, "LDA": 5.23, "HSE06": 4.41}, "Hill_bulk_and_shear_moduli_GPa": {"r²SCAN+rVV10": [158, 90]}, "gap_eV": {"r²SCAN+rVV10": 2.81, "r²SCAN": 2.78, "PBEsol": 2.42, "LDA": 2.42, "HSE06": 3.92}, "lattice_constants_A": {"r²SCAN+rVV10": [5.28, 5.136, 5.231], "r²SCAN": [5.334, 5.163, 5.222], "PBEsol": [5.295, 5.141, 5.214], "LDA": [5.231, 5.093, 5.182], "HSE06": [5.344, 5.168, 5.2]}, "what_explains_them_in_r²SCAN+rVV10": {"angles_deg": [90.0, 90.0, 99.0], "volume_per_cation_site_A3": 35.02, "density_g_per_cm3": 7.784, "by_element": {"Y": {"coordination": 6.8, "bond_A": 2.255, "bader_charge_e": 2.24, "mean_born_charge_e": 3.99, "shift_against_O_pm_per_MV_per_cm": 0.53}, "Hf": {"coordination": 6.7, "bond_A": 2.129, "bader_charge_e": 2.72, "mean_born_charge_e": 5.23, "shift_against_O_pm_per_MV_per_cm": 0.6}, "Zr": {"coordination": 6.6, "bond_A": 2.139, "bader_charge_e": 2.68, "mean_born_charge_e": 5.26, "shift_against_O_pm_per_MV_per_cm": 0.56}, "W": {"coordination": 6.2, "bond_A": 1.968, "bader_charge_e": 3.13, "mean_born_charge_e": 6.72, "shift_against_O_pm_per_MV_per_cm": 0.55}, "O": {"coordination": 3.3, "bond_A": 2.128, "bader_charge_e": -1.33, "mean_born_charge_e": -2.59}}, "largest_shear_stress_that_the_held_shape_leaves_GPa": 0.5, "effective_polar_frequency_per_cm": 334, "ions'_part_of_the_permittivity_33": {"linear": 15.8, "between fields of ±1 MV/cm": 15.8}}}}, "changes": {"from": "Hf0.5Zr0.5O2, stress-free", "the polar phase's mean static permittivity": {"r²SCAN+rVV10": 1.5, "r²SCAN": 1.8, "PBEsol": 1.6, "LDA": 1.5, "HSE06": 1.9, "methods_agree_on_the_sign": "yes"}, "the polar phase's e33, in C/m²": {"r²SCAN+rVV10": -0.25, "r²SCAN": -0.31, "PBEsol": -0.21, "LDA": -0.21, "HSE06": -0.26, "methods_agree_on_the_sign": "yes"}, "the polar phase's d33 with its plane clamped, in pm/V": {"r²SCAN+rVV10": -1.19, "r²SCAN": -1.37, "PBEsol": -1.06, "LDA": -1.01, "HSE06": -1.2, "methods_agree_on_the_sign": "yes"}, "the tetragonal phase's mean static permittivity": {"r²SCAN+rVV10": -22.4, "r²SCAN": -39.0, "PBEsol": -22.5, "LDA": -14.5, "HSE06": -25.1, "methods_agree_on_the_sign": "yes"}, "the monoclinic phase's mean static permittivity": {"r²SCAN+rVV10": 1.1, "r²SCAN": 1.4, "PBEsol": 1.2, "LDA": 0.9, "HSE06": 1.4, "methods_agree_on_the_sign": "yes"}}, "r²SCAN+rVV10_structure_of_the_polar_phase": {"cell_A": [[10.569, 0.0, 0.0], [0.0, 10.142, 0.0], [0.0, 0.0, 10.187]], "fractional_positions": {"Y": "0.9861 0.9939 0.0038; 0.4883 0.4954 0.4934; 0.5115 0.2554 0.2501; 0.2627 0.4920 0.7464", "Hf": "0.9867 0.9898 0.4981; 0.0124 0.7572 0.2503; 0.9856 0.4859 0.4993; 0.0198 0.2568 0.7452; 0.7371 0.7606 0.5016; 0.7362 0.2575 0.4992; 0.5147 0.7590 0.2477; 0.4849 0.4903 0.0077; 0.5137 0.2601 0.7536; 0.2650 0.9856 0.2533; 0.2304 0.7591 0.9987; 0.2275 0.7518 0.4934; 0.2345 0.2633 0.0017", "Zr": "0.0178 0.7591 0.7498; 0.9854 0.4919 0.0021; 0.0188 0.2551 0.2494; 0.7725 0.9978 0.7466; 0.7650 0.9901 0.2533; 0.7380 0.7572 0.0073; 0.7648 0.4876 0.2543; 0.7312 0.2558 0.0018; 0.4780 0.9933 0.0003; 0.4882 0.9985 0.4966; 0.2619 0.9945 0.7505; 0.2643 0.4914 0.2486; 0.2383 0.2569 0.4997", "W": "0.7665 0.4900 0.7527; 0.5122 0.7669 0.7432", "O": "0.8589 0.8517 0.8700; 0.8865 0.8560 0.6217; 0.8654 0.8536 0.3779; 0.8758 0.8466 0.1306; 0.9270 0.5803 0.8092; 0.8074 0.5849 0.5849; 0.9272 0.5919 0.3284; 0.8173 0.5902 0.0714; 0.8516 0.3658 0.8679; 0.8840 0.3591 0.6291; 0.8702 0.3516 0.3773; 0.8846 0.3571 0.1233; 0.9286 0.1000 0.8165; 0.8210 0.0897 0.5693; 0.9368 0.0860 0.3213; 0.8116 0.0974 0.0824; 0.6035 0.8693 0.8676; 0.6372 0.8951 0.6291; 0.6165 0.8846 0.3789; 0.6313 0.8975 0.1221; 0.6941 0.6409 0.8143; 0.5681 0.6742 0.5952; 0.6763 0.6518 0.3360; 0.5717 0.6595 0.0725; 0.6193 0.4065 0.8694; 0.6500 0.3952 0.6375; 0.6316 0.3891 0.3775; 0.6333 0.3976 0.1205; 0.6802 0.1571 0.8210; 0.5686 0.1644 0.5731; 0.6843 0.1462 0.3359; 0.5654 0.1605 0.0548; 0.3641 0.8549 0.8724; 0.3967 0.8550 0.6357; 0.3640 0.8468 0.3802; 0.3831 0.8551 0.1261; 0.4502 0.6199 0.8195; 0.3180 0.6010 0.5656; 0.4309 0.5912 0.2993; 0.3183 0.5928 0.0568; 0.3784 0.3592 0.8790; 0.3863 0.3445 0.6252; 0.3577 0.3594 0.3742; 0.3759 0.3615 0.1212; 0.4331 0.0890 0.8180; 0.3174 0.0817 0.5675; 0.4315 0.0734 0.3223; 0.3171 0.0911 0.0730; 0.1198 0.8958 0.8694; 0.1378 0.8867 0.6223; 0.1126 0.8921 0.3735; 0.1373 0.8857 0.1303; 0.1709 0.6614 0.8308; 0.0621 0.6538 0.5716; 0.1759 0.6572 0.3206; 0.0625 0.6598 0.0728; 0.1067 0.3845 0.8780; 0.1287 0.3873 0.6182; 0.1139 0.3926 0.3736; 0.1328 0.4018 0.1233; 0.1869 0.1626 0.8212; 0.0705 0.1513 0.5757; 0.1851 0.1548 0.3230; 0.0760 0.1698 0.0766"}}, "notes_on_the_results": {"doubts": ["In every method the tetragonal cell has distorted with the cell's own period, and only 31 to 50% of the Hf and Zr that could have eight bonds keep them. That can halve its permittivity.", "The tetragonal phase's atoms moved further after its cell was relaxed, which leaves a stress of 1.2 GPa in LDA."]}, "run_times": ["one phase's search with PET-MAD, and its r²SCAN+rVV10 relaxations in our DFT code, 6 runs (96 atoms): 187 to 654 s each on 8 vCPUs (AMD EPYC, Intel Xeon).", "r²SCAN+rVV10 relaxations and responses to fields and strains, for 3 phases, in our DFT code (96 atoms): 7,161 s on 16 vCPUs (Intel Xeon).", "the phases relaxed again in r²SCAN, in our DFT code, with steps from PET-MAD (96 atoms): 548 s on 8 vCPUs (Intel Xeon).", "r²SCAN relaxations and responses to fields and strains, for 3 phases, in our DFT code (96 atoms): 1,480 s on 16 vCPUs (AMD EPYC).", "the phases relaxed again in PBEsol, in our DFT code, with steps from PET-MAD (96 atoms): 216 s on 8 vCPUs (Intel Xeon).", "PBEsol relaxations and responses to fields and strains, for 3 phases, in our DFT code (96 atoms): 4,540 s on 16 vCPUs (Intel Xeon).", "the phases relaxed again in LDA, in our DFT code, with steps from PET-MAD (96 atoms): 186 s on 8 vCPUs (AMD EPYC).", "LDA relaxations and responses to fields and strains, for 3 phases, in our DFT code (96 atoms): 1,390 s on 16 vCPUs (AMD EPYC).", "HSE06 relaxations and responses to fields and strains, for 3 phases, in our DFT code (96 atoms): 17,416 s on 16 vCPUs (Intel Xeon)."]}